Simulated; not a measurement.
{"material": "amorphous Lu₀.₆Ta₀.₄O₁.₁₆N₀.₅ on GaN", "family": "amorphous insulators on GaN and silicon carbide", "design": {"channel": "GaN", "host": "Lu", "guest": "Ta", "share": 0.4, "nitrogen": 0.3}, "what": "one periodic stack of amorphous Lu₀.₆Ta₀.₄O₁.₁₆N₀.₅ and GaN(0001), with two interfaces", "formula": "Ga120Lu24Ta16H18N142O52", "method": "Quenched from the melt with the learned potential PET-MAD, and partly relaxed in r²SCAN with the channel's inner planes held. The barriers use this stack's line-up, HSE06 edges for the channel, and dielectric-dependent PBE0 edges for the vibrating glass. The channel is two mirrored halves, whose backs are capped with hydrogen and face each other across a gap.", "check_against_measurements": {"summary": "Barriers for holes were compared with 18 photoemission values from three groups, mostly of simple oxides on GaN. A change of insulator within one group's values was 0.63 eV off, against 1.03 eV for predicting no change, but among the metal oxides alone it was hardly better than predicting no change. Barriers for electrons failed the same check (1.6 eV off, no better than no change), and oxynitrides, the interface's own dipole and the other properties are unchecked.", "properties": {"barrier for holes": {"bar": "missed, with an error in a change of 0.63 eV, where 0.5 was allowed and predicting no change gives 1.03", "least_change_taken_as_resolved": "0.65 eV"}}, "failed": {"barrier for electrons": "an error in a change of 1.63 eV, against a bar of 0.50 and 1.60 for predicting no change"}}, "known_limit": "Against 12 measured cases on GaN and SiC, ten of this method's conduction edges were within about 0.8 eV, as often high as low. MgO's was about 3 eV too low, and that of an oxide of Al and Ti 1.5 eV too high. So a change in the barrier for electrons between insulators was no better than predicting none.", "caveats": ["By our own rule, a cell is partly crystallised if its cations' strongest Bragg peak is over half a perfect crystal's. Glassy ones have 0.15 to 0.4 of it, and some lie between.", "The hybrid's gaps of these glasses can miss those of real films by about 2 eV either way. Silica's is 9.9 eV against a measured 8.9 (Afanas'ev and Stesmans, 2000), and MgO's barriers on GaN are 2.3 eV for holes and 0.1 for electrons, against a measured 1.2 and 2.8 (Supardan and colleagues, 2019)."], "quench_ps": 13.8, "partly_crystallised": false, "strongest_bragg_peak_of_the_cations": 0.373, "barriers_ev": {"electrons": 0.745, "holes": 0.21}, "r2scan_gap_at_one_k_point_ev": 2.047, "largest_force_left_ev_angstrom": 0.113, "structure_from_learned_potential": {"lattice_angstrom": [[9.567, 5.524, 0.0], [-9.567, 5.524, 0.0], [0.0, 0.0, 44.799]], "sites_fractional": [["Ga", 0.011, 0.4977, 0.625], ["Ga", 0.1739, 0.8312, 0.6268], ["Ga", 0.0048, 0.0024, 0.6256], ["Ga", 0.1713, 0.3312, 0.6262], ["Ga", 0.3362, 0.6635, 0.626], ["Ga", 0.3417, 0.1653, 0.6258], ["Ga", 0.5058, 0.5005, 0.6256], ["Ga", 0.6734, 0.8347, 0.6255], ["Ga", 0.5052, 0.9976, 0.6255], ["Ga", 0.6806, 0.3429, 0.6274], ["Ga", 0.841, 0.6698, 0.6238], ["Ga", 0.8391, 0.1671, 0.626], ["N", 0.173, 0.6667, 0.6111], ["N", 0.3397, 0.9987, 0.6119], ["N", 0.1746, 0.1662, 0.6119], ["N", 0.3374, 0.4988, 0.6118], ["N", 0.5034, 0.8308, 0.6123], ["N", 0.5084, 0.3335, 0.6123], ["N", 0.6728, 0.6679, 0.611], ["N", 0.8383, 0.0009, 0.6113], ["N", 0.6716, 0.1689, 0.6133], ["N", 0.8448, 0.5043, 0.6117], ["N", 0.0084, 0.837, 0.6123], ["N", 0.0048, 0.3295, 0.6111], ["Ga", 0.1674, 0.6668, 0.568], ["Ga", 0.3339, 0.9997, 0.5682], ["Ga", 0.1678, 0.1669, 0.5683], ["Ga", 0.3336, 0.4998, 0.5683], ["Ga", 0.5001, 0.8327, 0.5683], ["Ga", 0.5012, 0.3333, 0.5685], ["Ga", 0.667, 0.6668, 0.5677], ["Ga", 0.834, 0.0001, 0.568], ["Ga", 0.6674, 0.1673, 0.5688], ["Ga", 0.8346, 0.5001, 0.568], ["Ga", 0.0016, 0.8343, 0.5683], ["Ga", 0.0006, 0.3326, 0.5679], ["N", 0.0, 0.5, 0.554], ["N", 0.1667, 0.8333, 0.554], ["N", 0.0, 0.0, 0.554], ["N", 0.1667, 0.3333, 0.554], ["N", 0.3333, 0.6667, 0.554], ["N", 0.3333, 0.1667, 0.554], ["N", 0.5, 0.5, 0.554], ["N", 0.6667, 0.8333, 0.554], ["N", 0.5, 0.0, 0.554], ["N", 0.6667, 0.3333, 0.554], ["N", 0.8333, 0.6667, 0.554], ["N", 0.8333, 0.1667, 0.554], ["Ga", 0.0, 0.5, 0.5103], ["Ga", 0.1667, 0.8333, 0.5103], ["Ga", 0.0, 0.0, 0.5103], ["Ga", 0.1667, 0.3333, 0.5103], ["Ga", 0.3333, 0.6667, 0.5103], ["Ga", 0.3333, 0.1667, 0.5103], ["Ga", 0.5, 0.5, 0.5103], ["Ga", 0.6667, 0.8333, 0.5103], ["Ga", 0.5, 0.0, 0.5103], ["Ga", 0.6667, 0.3333, 0.5103], ["Ga", 0.8333, 0.6667, 0.5103], ["Ga", 0.8333, 0.1667, 0.5103], ["N", 0.1667, 0.6667, 0.4961], ["N", 0.3333, 1.0, 0.4961], ["N", 0.1667, 0.1667, 0.4961], ["N", 0.3333, 0.5, 0.4961], ["N", 0.5, 0.8333, 0.4961], ["N", 0.5, 0.3333, 0.4961], ["N", 0.6667, 0.6667, 0.4961], ["N", 0.8333, 1.0, 0.4961], ["N", 0.6667, 0.1667, 0.4961], ["N", 0.8333, 0.5, 0.4961], ["N", 0.0, 0.8333, 0.4961], ["N", 1.0, 0.3333, 0.4961], ["Ga", 0.1667, 0.6667, 0.4524], ["Ga", 0.3333, 1.0, 0.4524], ["Ga", 0.1667, 0.1667, 0.4524], ["Ga", 0.3333, 0.5, 0.4524], ["Ga", 0.5, 0.8333, 0.4524], ["Ga", 0.5, 0.3333, 0.4524], ["Ga", 0.6667, 0.6667, 0.4524], ["Ga", 0.8333, 1.0, 0.4524], ["Ga", 0.6667, 0.1667, 0.4524], ["Ga", 0.8333, 0.5, 0.4524], ["Ga", 0.0, 0.8333, 0.4524], ["Ga", 1.0, 0.3333, 0.4524], ["N", 0.0, 0.5, 0.4381], ["N", 0.1667, 0.8333, 0.4381], ["N", 0.0, 0.0, 0.4381], ["N", 0.1667, 0.3333, 0.4381], ["N", 0.3333, 0.6667, 0.4381], ["N", 0.3333, 0.1667, 0.4381], ["N", 0.5, 0.5, 0.4381], ["N", 0.6667, 0.8333, 0.4381], ["N", 0.5, 0.0, 0.4381], ["N", 0.6667, 0.3333, 0.4381], ["N", 0.8333, 0.6667, 0.4381], ["N", 0.8333, 0.1667, 0.4381], ["Ga", 0.0, 0.5, 0.3944], ["Ga", 0.1667, 0.8333, 0.3944], ["Ga", 0.0, 0.0, 0.3944], ["Ga", 0.1667, 0.3333, 0.3944], ["Ga", 0.3333, 0.6667, 0.3944], ["Ga", 0.3333, 0.1667, 0.3944], ["Ga", 0.5, 0.5, 0.3944], ["Ga", 0.6667, 0.8333, 0.3944], ["Ga", 0.5, 0.0, 0.3944], ["Ga", 0.6667, 0.3333, 0.3944], ["Ga", 0.8333, 0.6667, 0.3944], ["Ga", 0.8333, 0.1667, 0.3944], ["N", 0.1667, 0.6667, 0.3801], ["N", 0.3333, 1.0, 0.3801], ["N", 0.1667, 0.1667, 0.3801], ["N", 0.3333, 0.5, 0.3801], ["N", 0.5, 0.8333, 0.3801], ["N", 0.5, 0.3333, 0.3801], ["N", 0.6667, 0.6667, 0.3801], ["N", 0.8333, 1.0, 0.3801], ["N", 0.6667, 0.1667, 0.3801], ["N", 0.8333, 0.5, 0.3801], ["N", 0.0, 0.8333, 0.3801], ["N", 1.0, 0.3333, 0.3801], ["H", 0.3333, 1.0, 0.3573], ["H", 0.1667, 0.1667, 0.3573], ["H", 0.3333, 0.5, 0.3573], ["H", 0.5, 0.8333, 0.3573], ["H", 0.6667, 0.6667, 0.3573], ["H", 0.6667, 0.1667, 0.3573], ["H", 0.8333, 0.5, 0.3573], ["H", 0.0, 0.8333, 0.3573], ["H", 1.0, 0.3333, 0.3573], ["Ga", 0.99, 0.4941, 0.0005], ["Ga", 0.1526, 0.8293, 0.0007], ["Ga", 0.9847, 0.9989, 0.9958], ["Ga", 0.1637, 0.3377, 0.998], ["Ga", 0.3216, 0.6745, 0.9993], ["Ga", 0.3155, 0.1564, 0.9994], ["Ga", 0.4927, 0.496, 0.0011], ["Ga", 0.6497, 0.8261, 0.0007], ["Ga", 0.4955, 0.0006, 0.9998], ["Ga", 0.6513, 0.3262, 0.9987], ["Ga", 0.8271, 0.6655, 0.0082], ["Ga", 0.8242, 0.1658, 0.0026], ["N", 0.1533, 0.664, 0.0149], ["N", 0.3239, 0.994, 0.0133], ["N", 0.1536, 0.1648, 0.013], ["N", 0.3284, 0.5072, 0.0129], ["N", 0.4881, 0.8332, 0.0151], ["N", 0.4857, 0.325, 0.0142], ["N", 0.6588, 0.6624, 0.0154], ["N", 0.8197, 0.9941, 0.0141], ["N", 0.6572, 0.1664, 0.0152], ["N", 0.8215, 0.4937, 0.0136], ["N", 0.9909, 0.8368, 0.0148], ["N", 0.9965, 0.3332, 0.0148], ["Ga", 0.1657, 0.6664, 0.0582], ["Ga", 0.333, 0.9998, 0.0575], ["Ga", 0.1647, 0.1666, 0.0569], ["Ga", 0.3319, 0.5009, 0.0573], ["Ga", 0.4983, 0.8335, 0.0582], ["Ga", 0.4981, 0.3317, 0.0577], ["Ga", 0.6641, 0.6663, 0.0593], ["Ga", 0.8326, 0.9991, 0.0576], ["Ga", 0.6652, 0.1663, 0.0583], ["Ga", 0.8319, 0.497, 0.0586], ["Ga", 0.0009, 0.8363, 0.0587], ["Ga", 0.0007, 0.3335, 0.0581], ["N", 0.0, 0.5, 0.0723], ["N", 0.1667, 0.8333, 0.0723], ["N", 0.0, 0.0, 0.0723], ["N", 0.1667, 0.3333, 0.0723], ["N", 0.3333, 0.6667, 0.0723], ["N", 0.3333, 0.1667, 0.0723], ["N", 0.5, 0.5, 0.0723], ["N", 0.6667, 0.8333, 0.0723], ["N", 0.5, 0.0, 0.0723], ["N", 0.6667, 0.3333, 0.0723], ["N", 0.8333, 0.6667, 0.0723], ["N", 0.8333, 0.1667, 0.0723], ["Ga", 0.0, 0.5, 0.1159], ["Ga", 0.1667, 0.8333, 0.1159], ["Ga", 0.0, 0.0, 0.1159], ["Ga", 0.1667, 0.3333, 0.1159], ["Ga", 0.3333, 0.6667, 0.1159], ["Ga", 0.3333, 0.1667, 0.1159], ["Ga", 0.5, 0.5, 0.1159], ["Ga", 0.6667, 0.8333, 0.1159], ["Ga", 0.5, 0.0, 0.1159], ["Ga", 0.6667, 0.3333, 0.1159], ["Ga", 0.8333, 0.6667, 0.1159], ["Ga", 0.8333, 0.1667, 0.1159], ["N", 0.1667, 0.6667, 0.1302], ["N", 0.3333, 1.0, 0.1302], ["N", 0.1667, 0.1667, 0.1302], ["N", 0.3333, 0.5, 0.1302], ["N", 0.5, 0.8333, 0.1302], ["N", 0.5, 0.3333, 0.1302], ["N", 0.6667, 0.6667, 0.1302], ["N", 0.8333, 1.0, 0.1302], ["N", 0.6667, 0.1667, 0.1302], ["N", 0.8333, 0.5, 0.1302], ["N", 0.0, 0.8333, 0.1302], ["N", 1.0, 0.3333, 0.1302], ["Ga", 0.1667, 0.6667, 0.1739], ["Ga", 0.3333, 1.0, 0.1739], ["Ga", 0.1667, 0.1667, 0.1739], ["Ga", 0.3333, 0.5, 0.1739], ["Ga", 0.5, 0.8333, 0.1739], ["Ga", 0.5, 0.3333, 0.1739], ["Ga", 0.6667, 0.6667, 0.1739], ["Ga", 0.8333, 1.0, 0.1739], ["Ga", 0.6667, 0.1667, 0.1739], ["Ga", 0.8333, 0.5, 0.1739], ["Ga", 0.0, 0.8333, 0.1739], ["Ga", 1.0, 0.3333, 0.1739], ["N", 0.0, 0.5, 0.1882], ["N", 0.1667, 0.8333, 0.1882], ["N", 0.0, 0.0, 0.1882], ["N", 0.1667, 0.3333, 0.1882], ["N", 0.3333, 0.6667, 0.1882], ["N", 0.3333, 0.1667, 0.1882], ["N", 0.5, 0.5, 0.1882], ["N", 0.6667, 0.8333, 0.1882], ["N", 0.5, 0.0, 0.1882], ["N", 0.6667, 0.3333, 0.1882], ["N", 0.8333, 0.6667, 0.1882], ["N", 0.8333, 0.1667, 0.1882], ["Ga", 0.0, 0.5, 0.2319], ["Ga", 0.1667, 0.8333, 0.2319], ["Ga", 0.0, 0.0, 0.2319], ["Ga", 0.1667, 0.3333, 0.2319], ["Ga", 0.3333, 0.6667, 0.2319], ["Ga", 0.3333, 0.1667, 0.2319], ["Ga", 0.5, 0.5, 0.2319], ["Ga", 0.6667, 0.8333, 0.2319], ["Ga", 0.5, 0.0, 0.2319], ["Ga", 0.6667, 0.3333, 0.2319], ["Ga", 0.8333, 0.6667, 0.2319], ["Ga", 0.8333, 0.1667, 0.2319], ["N", 0.1667, 0.6667, 0.2462], ["N", 0.3333, 1.0, 0.2462], ["N", 0.1667, 0.1667, 0.2462], ["N", 0.3333, 0.5, 0.2462], ["N", 0.5, 0.8333, 0.2462], ["N", 0.5, 0.3333, 0.2462], ["N", 0.6667, 0.6667, 0.2462], ["N", 0.8333, 1.0, 0.2462], ["N", 0.6667, 0.1667, 0.2462], ["N", 0.8333, 0.5, 0.2462], ["N", 0.0, 0.8333, 0.2462], ["N", 1.0, 0.3333, 0.2462], ["H", 0.3333, 1.0, 0.269], ["H", 0.1667, 0.1667, 0.269], ["H", 0.3333, 0.5, 0.269], ["H", 0.5, 0.8333, 0.269], ["H", 0.6667, 0.6667, 0.269], ["H", 0.6667, 0.1667, 0.269], ["H", 0.8333, 0.5, 0.269], ["H", 0.0, 0.8333, 0.269], ["H", 1.0, 0.3333, 0.269], ["O", 0.1762, 0.4154, 0.8531], ["Lu", 0.692, 0.1938, 0.9303], ["Ta", 0.3229, 0.5302, 0.8228], ["O", 0.1567, 0.1606, 0.7157], ["Ta", 0.0047, 0.3984, 0.8732], ["O", 0.699, 0.6472, 0.9059], ["O", 0.4791, 0.7499, 0.9088], ["Lu", 0.4331, 0.8829, 0.8156], ["O", 0.3146, 0.9512, 0.722], ["O", 0.0126, 0.0206, 0.6676], ["O", 0.8794, 0.3171, 0.9042], ["O", 0.8442, 0.1466, 0.6675], ["Lu", 0.82, 0.0243, 0.867], ["O", 0.0994, 0.8037, 0.96], ["Ta", 0.5727, 0.4903, 0.8793], ["N", 0.3616, 0.1618, 0.7842], ["O", 0.8939, 0.2344, 0.8457], ["Lu", 0.1641, 0.7388, 0.8654], ["O", 0.1311, 0.5606, 0.8995], ["O", 0.0293, 0.4862, 0.6656], ["O", 0.89, 0.9906, 0.8205], ["N", 0.9611, 0.9909, 0.9538], ["Lu", 0.1287, 0.7701, 0.7549], ["Ta", 0.8676, 0.7401, 0.8769], ["O", 0.525, 0.0452, 0.8989], ["N", 0.6923, 0.8981, 0.773], ["Ta", 0.3047, 0.7899, 0.6959], ["Lu", 0.6547, 0.4534, 0.7485], ["O", 0.7164, 0.3647, 0.6686], ["O", 0.0263, 0.8319, 0.7861], ["O", 0.9818, 0.701, 0.9036], ["Lu", 0.7517, 0.8511, 0.9306], ["O", 0.0111, 0.8325, 0.7253], ["O", 0.022, 0.3278, 0.716], ["O", 0.5183, 0.0044, 0.9579], ["N", 0.4914, 0.8071, 0.7166], ["Ta", 0.7366, 0.0766, 0.7559], ["O", 0.4888, 0.6973, 0.8049], ["O", 0.76, 0.7102, 0.7955], ["O", 0.5185, 0.9908, 0.6686], ["O", 0.8379, 0.6719, 0.6667], ["Lu", 0.3743, 0.5594, 0.9385], ["N", 0.216, 0.4183, 0.7908], ["O", 0.7369, 0.5621, 0.853], ["O", 0.0331, 0.5941, 0.7835], ["N", 0.3191, 0.472, 0.7226], ["O", 0.6434, 0.9739, 0.8342], ["Lu", 0.5554, 0.1911, 0.6902], ["Lu", 0.4457, 0.2989, 0.936], ["N", 0.4734, 0.2571, 0.7283], ["Lu", 0.9073, 0.8945, 0.7574], ["N", 0.2571, 0.8476, 0.9095], ["Lu", 0.7288, 0.2292, 0.8168], ["Lu", 0.1752, 0.0026, 0.8113], ["O", 0.7668, 0.0328, 0.9122], ["N", 0.2922, 0.7022, 0.9556], ["O", 0.0056, 0.7875, 0.8458], ["Ta", 0.1895, 0.4793, 0.6951], ["Ta", 0.6746, 0.6672, 0.6843], ["O", 0.2864, 0.1219, 0.9582], ["Lu", 0.1546, 0.977, 0.6938], ["Lu", 0.2738, 0.2833, 0.7582], ["N", 0.8329, 0.0323, 0.7215], ["Lu", 0.3613, 0.3329, 0.6922], ["N", 0.564, 0.3294, 0.8932], ["Lu", 0.4987, 0.6494, 0.7508], ["Lu", 0.9172, 0.5525, 0.69], ["O", 0.2822, 0.6783, 0.8352], ["Lu", 0.5055, 0.3472, 0.8114], ["Ta", 0.1133, 0.6632, 0.9353], ["O", 0.1747, 0.1703, 0.8374], ["O", 0.0791, 0.1011, 0.7759], ["Ta", 0.425, 0.1015, 0.8729], ["N", 0.1599, 0.6361, 0.7185], ["N", 0.672, 0.6451, 0.7268], ["O", 0.5941, 0.7708, 0.9622], ["O", 0.6221, 0.3046, 0.9579], ["N", 0.2837, 0.1413, 0.8921], ["N", 0.1701, 0.3271, 0.6687], ["Lu", 0.029, 0.212, 0.8084], ["O", 0.9915, 0.5143, 0.9593], ["O", 0.317, 0.6509, 0.6686], ["Ta", 0.991, 0.1571, 0.6931], ["O", 0.8298, 0.1959, 0.9628], ["O", 0.4869, 0.4598, 0.7742], ["N", 0.4243, 0.4366, 0.8459], ["O", 0.9693, 0.515, 0.8495], ["Ta", 0.7062, 0.8319, 0.813], ["Ta", 0.2435, 0.2762, 0.8731], ["N", 0.5215, 0.5079, 0.6675], ["N", 0.1918, 0.8249, 0.6685], ["O", 0.8436, 0.4633, 0.7319], ["O", 0.0679, 0.2314, 0.8912], ["O", 0.1752, 0.3617, 0.9565], ["N", 0.6775, 0.8328, 0.668], ["O", 0.9355, 0.9209, 0.8932], ["O", 0.3552, 0.1572, 0.6679], ["O", 0.7273, 0.7951, 0.8566], ["O", 0.58, 0.0877, 0.7842], ["Lu", 0.9951, 0.4314, 0.7553], ["O", 0.3205, 0.8977, 0.7775], ["Ta", 0.4398, 0.0862, 0.7556], ["Ta", 0.6396, 0.9492, 0.6956], ["Lu", 0.1264, 0.9686, 0.9289], ["N", 0.8714, 0.233, 0.7796], ["O", 0.4844, 0.4771, 0.9605], ["O", 0.5479, 0.2103, 0.8407], ["Ta", 0.4233, 0.8651, 0.9269], ["Lu", 0.9842, 0.1934, 0.9365], ["N", 0.6176, 0.0994, 0.7262], ["Lu", 0.8923, 0.6215, 0.8112], ["N", 0.313, 0.9531, 0.8453], ["O", 0.7128, 0.4082, 0.795], ["O", 0.3832, 0.4291, 0.9032]]}, "structure_after_r2scan": {"lattice_angstrom": [[9.567, 5.524, 0.0], [-9.567, 5.524, 0.0], [0.0, 0.0, 44.799]], "sites_fractional": [["Ga", 0.0084, 0.4971, 0.627], ["Ga", 0.1751, 0.8307, 0.6279], ["Ga", 0.0057, 0.0024, 0.6261], ["Ga", 0.1724, 0.3326, 0.6268], ["Ga", 0.3363, 0.6631, 0.626], ["Ga", 0.3415, 0.1655, 0.6256], ["Ga", 0.5074, 0.5013, 0.6254], ["Ga", 0.6747, 0.835, 0.6255], ["Ga", 0.5065, 0.9969, 0.6255], ["Ga", 0.6771, 0.3399, 0.6269], ["Ga", 0.8422, 0.6681, 0.6237], ["Ga", 0.8401, 0.1669, 0.6265], ["N", 0.1723, 0.6655, 0.6116], ["N", 0.3404, 0.9981, 0.6122], ["N", 0.1745, 0.1668, 0.612], ["N", 0.3384, 0.4996, 0.6118], ["N", 0.5042, 0.8303, 0.6122], ["N", 0.5066, 0.3332, 0.6116], ["N", 0.675, 0.6688, 0.6109], ["N", 0.84, 0.0014, 0.6114], ["N", 0.6722, 0.1666, 0.6129], ["N", 0.844, 0.5023, 0.6116], ["N", 0.0101, 0.8371, 0.6126], ["N", 0.0051, 0.3311, 0.6118], ["Ga", 0.167, 0.6665, 0.5685], ["Ga", 0.3338, 0.9994, 0.5686], ["Ga", 0.1677, 0.1671, 0.5685], ["Ga", 0.3336, 0.4998, 0.5684], ["Ga", 0.5001, 0.8326, 0.5684], ["Ga", 0.5009, 0.3333, 0.5684], ["Ga", 0.6674, 0.667, 0.5679], ["Ga", 0.8344, 0.0005, 0.5682], ["Ga", 0.6676, 0.167, 0.5689], ["Ga", 0.8349, 0.4999, 0.5683], ["Ga", 0.002, 0.8345, 0.5686], ["Ga", 0.0007, 0.3332, 0.5686], ["N", 0.0, 0.5, 0.554], ["N", 0.1667, 0.8333, 0.554], ["N", 0.0, 0.0, 0.554], ["N", 0.1667, 0.3333, 0.554], ["N", 0.3333, 0.6667, 0.554], ["N", 0.3333, 0.1667, 0.554], ["N", 0.5, 0.5, 0.554], ["N", 0.6667, 0.8333, 0.554], ["N", 0.5, 0.0, 0.554], ["N", 0.6667, 0.3333, 0.554], ["N", 0.8333, 0.6667, 0.554], ["N", 0.8333, 0.1667, 0.554], ["Ga", 0.0, 0.5, 0.5103], ["Ga", 0.1667, 0.8333, 0.5103], ["Ga", 0.0, 0.0, 0.5103], ["Ga", 0.1667, 0.3333, 0.5103], ["Ga", 0.3333, 0.6667, 0.5103], ["Ga", 0.3333, 0.1667, 0.5103], ["Ga", 0.5, 0.5, 0.5103], ["Ga", 0.6667, 0.8333, 0.5103], ["Ga", 0.5, 0.0, 0.5103], ["Ga", 0.6667, 0.3333, 0.5103], ["Ga", 0.8333, 0.6667, 0.5103], ["Ga", 0.8333, 0.1667, 0.5103], ["N", 0.1667, 0.6667, 0.4961], ["N", 0.3333, 1.0, 0.4961], ["N", 0.1667, 0.1667, 0.4961], ["N", 0.3333, 0.5, 0.4961], ["N", 0.5, 0.8333, 0.4961], ["N", 0.5, 0.3333, 0.4961], ["N", 0.6667, 0.6667, 0.4961], ["N", 0.8333, 1.0, 0.4961], ["N", 0.6667, 0.1667, 0.4961], ["N", 0.8333, 0.5, 0.4961], ["N", 0.0, 0.8333, 0.4961], ["N", 1.0, 0.3333, 0.4961], ["Ga", 0.1667, 0.6667, 0.4524], ["Ga", 0.3333, 1.0, 0.4524], ["Ga", 0.1667, 0.1667, 0.4524], ["Ga", 0.3333, 0.5, 0.4524], ["Ga", 0.5, 0.8333, 0.4524], ["Ga", 0.5, 0.3333, 0.4524], ["Ga", 0.6667, 0.6667, 0.4524], ["Ga", 0.8333, 1.0, 0.4524], ["Ga", 0.6667, 0.1667, 0.4524], ["Ga", 0.8333, 0.5, 0.4524], ["Ga", 0.0, 0.8333, 0.4524], ["Ga", 1.0, 0.3333, 0.4524], ["N", 0.0, 0.5, 0.4381], ["N", 0.1667, 0.8333, 0.4381], ["N", 0.0, 0.0, 0.4381], ["N", 0.1667, 0.3333, 0.4381], ["N", 0.3333, 0.6667, 0.4381], ["N", 0.3333, 0.1667, 0.4381], ["N", 0.5, 0.5, 0.4381], ["N", 0.6667, 0.8333, 0.4381], ["N", 0.5, 0.0, 0.4381], ["N", 0.6667, 0.3333, 0.4381], ["N", 0.8333, 0.6667, 0.4381], ["N", 0.8333, 0.1667, 0.4381], ["Ga", 0.0, 0.5, 0.3944], ["Ga", 0.1667, 0.8333, 0.3944], ["Ga", 0.0, 0.0, 0.3944], ["Ga", 0.1667, 0.3333, 0.3944], ["Ga", 0.3333, 0.6667, 0.3944], ["Ga", 0.3333, 0.1667, 0.3944], ["Ga", 0.5, 0.5, 0.3944], ["Ga", 0.6667, 0.8333, 0.3944], ["Ga", 0.5, 0.0, 0.3944], ["Ga", 0.6667, 0.3333, 0.3944], ["Ga", 0.8333, 0.6667, 0.3944], ["Ga", 0.8333, 0.1667, 0.3944], ["N", 0.1667, 0.6667, 0.3801], ["N", 0.3333, 1.0, 0.3801], ["N", 0.1667, 0.1667, 0.3801], ["N", 0.3333, 0.5, 0.3801], ["N", 0.5, 0.8333, 0.3801], ["N", 0.5, 0.3333, 0.3801], ["N", 0.6667, 0.6667, 0.3801], ["N", 0.8333, 1.0, 0.3801], ["N", 0.6667, 0.1667, 0.3801], ["N", 0.8333, 0.5, 0.3801], ["N", 0.0, 0.8333, 0.3801], ["N", 1.0, 0.3333, 0.3801], ["H", 0.3333, 1.0, 0.3573], ["H", 0.1667, 0.1667, 0.3573], ["H", 0.3333, 0.5, 0.3573], ["H", 0.5, 0.8333, 0.3573], ["H", 0.6667, 0.6667, 0.3573], ["H", 0.6667, 0.1667, 0.3573], ["H", 0.8333, 0.5, 0.3573], ["H", 0.0, 0.8333, 0.3573], ["H", 1.0, 0.3333, 0.3573], ["Ga", 0.9935, 0.4966, 0.0004], ["Ga", 0.1557, 0.8308, 0.0007], ["Ga", 0.9883, 0.001, 0.9956], ["Ga", 0.1664, 0.3396, 0.9981], ["Ga", 0.3251, 0.676, 0.9989], ["Ga", 0.3188, 0.1585, 0.9996], ["Ga", 0.4944, 0.4984, 0.0009], ["Ga", 0.6543, 0.8301, 0.0005], ["Ga", 0.4988, 0.0024, 0.9996], ["Ga", 0.6551, 0.3283, 0.9991], ["Ga", 0.8297, 0.6672, 0.0076], ["Ga", 0.827, 0.1681, 0.002], ["N", 0.1567, 0.6659, 0.015], ["N", 0.3269, 0.9958, 0.0135], ["N", 0.1571, 0.167, 0.0132], ["N", 0.3304, 0.5083, 0.0134], ["N", 0.4915, 0.8349, 0.0151], ["N", 0.4887, 0.3277, 0.0142], ["N", 0.6614, 0.6645, 0.0151], ["N", 0.8236, 0.9974, 0.0141], ["N", 0.6602, 0.1679, 0.0153], ["N", 0.8249, 0.4961, 0.0138], ["N", 0.9936, 0.838, 0.0148], ["N", 0.999, 0.3352, 0.0147], ["Ga", 0.1662, 0.6667, 0.058], ["Ga", 0.3334, 0.9999, 0.0574], ["Ga", 0.1649, 0.1669, 0.0568], ["Ga", 0.3319, 0.5011, 0.0572], ["Ga", 0.4984, 0.8336, 0.058], ["Ga", 0.4982, 0.332, 0.0576], ["Ga", 0.6644, 0.6665, 0.0589], ["Ga", 0.8329, 0.9996, 0.0573], ["Ga", 0.6655, 0.1663, 0.0582], ["Ga", 0.8323, 0.4975, 0.0584], ["Ga", 0.0012, 0.8365, 0.0585], ["Ga", 0.0009, 0.3336, 0.0579], ["N", 0.0, 0.5, 0.0723], ["N", 0.1667, 0.8333, 0.0723], ["N", 0.0, 0.0, 0.0723], ["N", 0.1667, 0.3333, 0.0723], ["N", 0.3333, 0.6667, 0.0723], ["N", 0.3333, 0.1667, 0.0723], ["N", 0.5, 0.5, 0.0723], ["N", 0.6667, 0.8333, 0.0723], ["N", 0.5, 0.0, 0.0723], ["N", 0.6667, 0.3333, 0.0723], ["N", 0.8333, 0.6667, 0.0723], ["N", 0.8333, 0.1667, 0.0723], ["Ga", 0.0, 0.5, 0.1159], ["Ga", 0.1667, 0.8333, 0.1159], ["Ga", 0.0, 0.0, 0.1159], ["Ga", 0.1667, 0.3333, 0.1159], ["Ga", 0.3333, 0.6667, 0.1159], ["Ga", 0.3333, 0.1667, 0.1159], ["Ga", 0.5, 0.5, 0.1159], ["Ga", 0.6667, 0.8333, 0.1159], ["Ga", 0.5, 0.0, 0.1159], ["Ga", 0.6667, 0.3333, 0.1159], ["Ga", 0.8333, 0.6667, 0.1159], ["Ga", 0.8333, 0.1667, 0.1159], ["N", 0.1667, 0.6667, 0.1302], ["N", 0.3333, 1.0, 0.1302], ["N", 0.1667, 0.1667, 0.1302], ["N", 0.3333, 0.5, 0.1302], ["N", 0.5, 0.8333, 0.1302], ["N", 0.5, 0.3333, 0.1302], ["N", 0.6667, 0.6667, 0.1302], ["N", 0.8333, 1.0, 0.1302], ["N", 0.6667, 0.1667, 0.1302], ["N", 0.8333, 0.5, 0.1302], ["N", 0.0, 0.8333, 0.1302], ["N", 1.0, 0.3333, 0.1302], ["Ga", 0.1667, 0.6667, 0.1739], ["Ga", 0.3333, 1.0, 0.1739], ["Ga", 0.1667, 0.1667, 0.1739], ["Ga", 0.3333, 0.5, 0.1739], ["Ga", 0.5, 0.8333, 0.1739], ["Ga", 0.5, 0.3333, 0.1739], ["Ga", 0.6667, 0.6667, 0.1739], ["Ga", 0.8333, 1.0, 0.1739], ["Ga", 0.6667, 0.1667, 0.1739], ["Ga", 0.8333, 0.5, 0.1739], ["Ga", 0.0, 0.8333, 0.1739], ["Ga", 1.0, 0.3333, 0.1739], ["N", 0.0, 0.5, 0.1882], ["N", 0.1667, 0.8333, 0.1882], ["N", 0.0, 0.0, 0.1882], ["N", 0.1667, 0.3333, 0.1882], ["N", 0.3333, 0.6667, 0.1882], ["N", 0.3333, 0.1667, 0.1882], ["N", 0.5, 0.5, 0.1882], ["N", 0.6667, 0.8333, 0.1882], ["N", 0.5, 0.0, 0.1882], ["N", 0.6667, 0.3333, 0.1882], ["N", 0.8333, 0.6667, 0.1882], ["N", 0.8333, 0.1667, 0.1882], ["Ga", 0.0, 0.5, 0.2319], ["Ga", 0.1667, 0.8333, 0.2319], ["Ga", 0.0, 0.0, 0.2319], ["Ga", 0.1667, 0.3333, 0.2319], ["Ga", 0.3333, 0.6667, 0.2319], ["Ga", 0.3333, 0.1667, 0.2319], ["Ga", 0.5, 0.5, 0.2319], ["Ga", 0.6667, 0.8333, 0.2319], ["Ga", 0.5, 0.0, 0.2319], ["Ga", 0.6667, 0.3333, 0.2319], ["Ga", 0.8333, 0.6667, 0.2319], ["Ga", 0.8333, 0.1667, 0.2319], ["N", 0.1667, 0.6667, 0.2462], ["N", 0.3333, 1.0, 0.2462], ["N", 0.1667, 0.1667, 0.2462], ["N", 0.3333, 0.5, 0.2462], ["N", 0.5, 0.8333, 0.2462], ["N", 0.5, 0.3333, 0.2462], ["N", 0.6667, 0.6667, 0.2462], ["N", 0.8333, 1.0, 0.2462], ["N", 0.6667, 0.1667, 0.2462], ["N", 0.8333, 0.5, 0.2462], ["N", 0.0, 0.8333, 0.2462], ["N", 1.0, 0.3333, 0.2462], ["H", 0.3333, 1.0, 0.269], ["H", 0.1667, 0.1667, 0.269], ["H", 0.3333, 0.5, 0.269], ["H", 0.5, 0.8333, 0.269], ["H", 0.6667, 0.6667, 0.269], ["H", 0.6667, 0.1667, 0.269], ["H", 0.8333, 0.5, 0.269], ["H", 0.0, 0.8333, 0.269], ["H", 1.0, 0.3333, 0.269], ["O", 0.1932, 0.4193, 0.8541], ["Lu", 0.7006, 0.204, 0.9293], ["Ta", 0.3415, 0.5347, 0.8241], ["O", 0.1634, 0.1647, 0.7161], ["Ta", 0.0222, 0.4028, 0.8736], ["O", 0.7126, 0.6476, 0.9059], ["O", 0.4845, 0.7495, 0.9084], ["Lu", 0.4499, 0.8864, 0.8163], ["O", 0.3298, 0.9599, 0.7226], ["O", 0.0222, 0.0254, 0.6679], ["O", 0.8946, 0.3186, 0.9046], ["O", 0.8514, 0.1483, 0.6678], ["Lu", 0.8396, 0.0304, 0.8668], ["O", 0.1079, 0.8079, 0.9602], ["Ta", 0.5892, 0.489, 0.8799], ["N", 0.3851, 0.1741, 0.7847], ["O", 0.9124, 0.2397, 0.8455], ["Lu", 0.1819, 0.7439, 0.8659], ["O", 0.1492, 0.5604, 0.901], ["O", 0.0311, 0.4989, 0.6676], ["O", 0.9055, 0.9952, 0.8203], ["N", 0.9687, 0.9939, 0.9537], ["Lu", 0.1493, 0.7756, 0.7562], ["Ta", 0.8825, 0.7423, 0.8769], ["O", 0.5363, 0.0487, 0.8993], ["N", 0.7111, 0.8998, 0.7727], ["Ta", 0.3223, 0.7983, 0.696], ["Lu", 0.671, 0.4612, 0.7464], ["O", 0.6971, 0.352, 0.6669], ["O", 0.0413, 0.8353, 0.7864], ["O", 0.9934, 0.6986, 0.9039], ["Lu", 0.7604, 0.8526, 0.9299], ["O", 0.0255, 0.8286, 0.7247], ["O", 0.0336, 0.3332, 0.7167], ["O", 0.5245, 0.0101, 0.9583], ["N", 0.5029, 0.8139, 0.717], ["Ta", 0.7491, 0.078, 0.7564], ["O", 0.5059, 0.703, 0.8054], ["O", 0.7768, 0.7134, 0.7963], ["O", 0.5183, 0.9841, 0.6689], ["O", 0.8455, 0.676, 0.6661], ["Lu", 0.3689, 0.5551, 0.9363], ["N", 0.2388, 0.4212, 0.7923], ["O", 0.7515, 0.5631, 0.8529], ["O", 0.054, 0.5979, 0.7842], ["N", 0.3303, 0.4771, 0.7226], ["O", 0.6612, 0.982, 0.8344], ["Lu", 0.5548, 0.1859, 0.6898], ["Lu", 0.4545, 0.3033, 0.9364], ["N", 0.4826, 0.2623, 0.7283], ["Lu", 0.9251, 0.9002, 0.7578], ["N", 0.2683, 0.8492, 0.9106], ["Lu", 0.743, 0.2273, 0.8172], ["Lu", 0.2001, 0.0094, 0.8104], ["O", 0.7773, 0.0346, 0.9115], ["N", 0.3015, 0.7041, 0.9561], ["O", 0.0216, 0.7878, 0.8464], ["Ta", 0.1994, 0.4848, 0.696], ["Ta", 0.6826, 0.6713, 0.6835], ["O", 0.2943, 0.1278, 0.9585], ["Lu", 0.1685, 0.9875, 0.6944], ["Lu", 0.2925, 0.2906, 0.7582], ["N", 0.8444, 0.0351, 0.7214], ["Lu", 0.3736, 0.3403, 0.692], ["N", 0.5859, 0.332, 0.8949], ["Lu", 0.5149, 0.6558, 0.751], ["Lu", 0.9761, 0.6218, 0.6931], ["O", 0.3001, 0.6837, 0.8363], ["Lu", 0.5305, 0.3607, 0.8106], ["Ta", 0.1215, 0.6665, 0.9352], ["O", 0.1888, 0.1695, 0.8376], ["O", 0.0994, 0.105, 0.7761], ["Ta", 0.4438, 0.1109, 0.873], ["N", 0.18, 0.6476, 0.7193], ["N", 0.6838, 0.6517, 0.7257], ["O", 0.6071, 0.7838, 0.9618], ["O", 0.63, 0.3103, 0.9586], ["N", 0.3001, 0.1456, 0.8927], ["N", 0.1792, 0.3349, 0.669], ["Lu", 0.0479, 0.2168, 0.8081], ["O", 0.9988, 0.5195, 0.9595], ["O", 0.3259, 0.6568, 0.6686], ["Ta", 0.9999, 0.1619, 0.6938], ["O", 0.835, 0.2003, 0.9624], ["O", 0.5096, 0.4705, 0.7732], ["N", 0.4398, 0.4379, 0.8461], ["O", 0.9887, 0.5211, 0.8504], ["Ta", 0.7227, 0.8351, 0.8133], ["Ta", 0.2576, 0.2774, 0.8728], ["N", 0.5279, 0.5142, 0.667], ["N", 0.1901, 0.8226, 0.6701], ["O", 0.8685, 0.4945, 0.7308], ["O", 0.0815, 0.2317, 0.8912], ["O", 0.1774, 0.3626, 0.9567], ["N", 0.686, 0.8382, 0.6678], ["O", 0.9517, 0.9227, 0.8938], ["O", 0.3558, 0.1579, 0.6676], ["O", 0.7448, 0.7996, 0.8569], ["O", 0.5952, 0.0865, 0.7841], ["Lu", 0.9927, 0.4334, 0.7546], ["O", 0.3332, 0.9105, 0.7795], ["Ta", 0.4576, 0.0946, 0.7556], ["Ta", 0.6532, 0.9558, 0.696], ["Lu", 0.1383, 0.974, 0.9286], ["N", 0.8856, 0.2338, 0.7794], ["O", 0.4826, 0.4809, 0.9604], ["O", 0.5669, 0.2203, 0.8407], ["Ta", 0.4342, 0.8672, 0.9275], ["Lu", 0.9884, 0.1954, 0.9359], ["N", 0.6339, 0.1079, 0.7263], ["Lu", 0.9097, 0.6243, 0.8113], ["N", 0.3322, 0.9591, 0.846], ["O", 0.7357, 0.4135, 0.7937], ["O", 0.3983, 0.4295, 0.9029]]}, "definitions": "The barrier for holes is the channel's valence edge less the insulator's, and that for electrons is the insulator's conduction edge less the channel's. By our own rule, the glass's valence edge passes over one filled level for every 20 anions, which in oxides usually puts it 0.2 to 0.7 eV under the highest, and with nitrogen can put it further. Its conduction edge passes over up to as many empty levels that are spread over fewer than ten atoms.", "run_times": ["r²SCAN and HSE06 on the channel's crystal (4 atoms): 11 s on 16 vCPUs (Intel Xeon).", "melt, quench and vibrations of the glass with PET-MAD, 6 runs (106 atoms): 2,332 to 2,651 s each on 4 vCPUs (AMD EPYC).", "r²SCAN relaxation of the glass in the DFT code, 6 runs (106 atoms): 667 to 1,831 s each on 16 vCPUs (AMD EPYC, Intel Xeon).", "levels of the glass in the DFT code, once with HSE06 and twice with dielectric-dependent PBE0, 6 runs (106 atoms): 679 to 991 s each on 16 vCPUs (Intel Xeon).", "melt and quench of the insulator on the channel with PET-MAD, 10 runs (282 atoms): 724 to 1,543 s each on 16 vCPUs (AMD EPYC, Intel Xeon).", "r²SCAN relaxation of the stack in the DFT code, 10 runs (372 atoms): 419 to 1,287 s each on 16 vCPUs (Intel Xeon)."]}